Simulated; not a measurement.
{"formula": "Sr2IrO4", "space_group": "I4/mmm", "property": "Raman spectrum", "method": {"name": "harmonic modes at Γ, from force constants by displacements in r²SCAN", "program": "The DFT code, with our own scripts for the modes and their symmetries", "known_error": "In our tests on 8 metals, half of 23 measured Raman lines were met within 2.1%, but three were 13 to 15% off."}, "notes": ["Only a few kinds of bond are examined in naming a mode's motion, so it may also stretch others.", "The lines' areas aren't calculated.", "Scattering by magnons is left out.", "The k-points can move a metal's low modes far: in our tests a denser mesh raised one by half in one metal, and made a large imaginary one real in another.", "Wavevectors q are in the reciprocal axes of the conventional cell.", "The values leave out spin–orbit coupling.", "The remaining notes are on the crystal's structure and ground state.", "A real form can lie above another if it is made at high pressure or temperature. DFT can also misrank two forms, as r²SCAN puts rutile above anatase, and hcp Co above bcc.", "Without a U, r²SCAN can turn an insulating oxide or halide with moments into a metal.", "The magnetic orders were compared without spin–orbit coupling, which is strong on Ir, and can change which is lowest.", "r²SCAN can give a metal moments that are too large, or that the real one lacks, and can choose the wrong order."], "caution": "Some of these results are doubtful; see the notes after them.", "values": {"lines_allowed_by_symmetry": 4, "strongest_line_cm-1": null, "strongest_line_percent_of_area": null, "strongest_line_efficiency_1e-9_per_cm_per_sr": null, "total_efficiency_1e-9_per_cm_per_sr": null, "lines": [{"frequency_cm-1": 108, "symmetry": "Eg", "kinetic_energy_and_motion": "Sr 100%"}, {"frequency_cm-1": 203, "symmetry": "A1g", "kinetic_energy_and_motion": "Sr 100%"}, {"frequency_cm-1": 220, "symmetry": "Eg", "kinetic_energy_and_motion": "O 100%"}, {"frequency_cm-1": 584, "symmetry": "A1g", "kinetic_energy_and_motion": "O 100%; stretches Ir–O"}], "optical_modes_by_where_symmetry_allows_them": {"Raman": "2A1g + 2Eg", "infrared": "3A2u + 4Eu", "neither Raman nor infrared": "B2u"}}, "structure": {"cell": {"a": 3.913, "c": 12.656}, "sites": [["Sr", "4e", 0, 0, 0.354], ["Ir", "2a", 0, 0, 0], ["O", "4c", 0, 0.5, 0], ["O", "4e", 0, 0, 0.1626]], "relaxed_in": "r²SCAN", "starting_structure": "a calculated one from the Materials Project"}, "ground_state": {"method": "r²SCAN", "program": "dft", "energy_above_hull_meV_per_atom": 26, "magnetic_order": "ferromagnetic", "kind_of_order_is_decided_in_this_method": false}, "notes_on_the_results": {"notes": ["In r²SCAN the crystal has no gap, so any laser would be in resonance.", "Its harmonic spectrum, by frozen waves, has a mode of 171i cm⁻¹ at q = (1/2, 1/2, 1/2), so the crystal may distort at 0 K, and all of this is for the undistorted structure. r²SCAN can invent an imaginary mode in a magnetic metal: in our test it gave a stable ferromagnet (hcp Co) a large one, in two programs.", "The remaining notes are on the crystal's structure and ground state.", "Another structure of this formula, a measured one (COD 1521812) in space group I4_1/acd, lies 19 meV per atom below the crystal.", "The magnetic order is undecided, since the lowest states are too close to rank with confidence.", "Spin–orbit coupling takes the ground state's density of states at the Fermi level from 0.30 to 0.36 per eV per atom.", "Spin–orbit coupling takes the ground state's largest spin moment from 0.42 to 0.13 μB."]}, "run_times": {"this_property": ["r²SCAN finite-difference Γ-point phonons with their ground state (7 atoms, 972 k-points, spin-polarised): 4.4 min on 16 vCPUs (AMD EPYC)."]}}